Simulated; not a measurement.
{"formula": "Mn3O4F2", "space_group": "P-1", "property": "electric field gradients and quadrupole couplings", "method": {"name": "r²SCAN+U (U = 1.7 eV on Mn)", "program": "dft", "known_error": "In our tests on 74 crystals, none a known magnet or with a U, 83 quadrupole couplings lay typically 10% from the measured ones, but small ones can be far off, and in four salts with nearly degenerate d orbitals Fe's Mössbauer splittings were mostly 1.6 to 3 times too large."}, "notes": ["The gradients are for atoms at rest. Vzz is the tensor's principal value of largest size. A coupling is the size of eQVzz/h, for the isotope's tabulated quadrupole moment Q (Stone, IAEA, INDC(NDS)-0833, 2021). A site's number counts its element's sites in the structure's order.", "The gradients are those of the magnetic state, whose order, uneven filling of the orbitals or slight distortion can give a site a gradient or an asymmetry that the structure's symmetry forbids. Where it makes a site's atoms differ, the largest is given. An NQR line leaves out the hyperfine field of that order, which would split it.", "The remaining notes are on the crystal's structure and ground state.", "In our tests on oxides, the gap in r²SCAN with a U missed measured ones by 0.5 eV on average, and was about as often too wide as too narrow.", "r²SCAN+U can choose the wrong magnetic order, or give one to a crystal that really has none."], "caution": "The crystal's structure or ground state is in some doubt; see the notes after the results.", "values": {"sites": {"Mn1": {"Vzz_1e21_V_per_m2": 5.39, "asymmetry": 0.14, "Vzz_axis": "at 53° to its shortest bond (to O)", "isotope": "55Mn", "quadrupole_coupling_size_MHz": 43.0, "highest_NQR_line_MHz": 12.8}, "Mn2": {"Vzz_1e21_V_per_m2": -2.08, "asymmetry": 0.22, "Vzz_axis": "at 13° to its shortest bond (to O)", "isotope": "55Mn", "quadrupole_coupling_size_MHz": 16.6, "highest_NQR_line_MHz": 4.93}, "Mn3": {"Vzz_1e21_V_per_m2": 1.52, "asymmetry": 0.49, "Vzz_axis": "at 26° to its shortest bond (to O)", "isotope": "55Mn", "quadrupole_coupling_size_MHz": 12.2, "highest_NQR_line_MHz": 3.5}, "Mn4": {"Vzz_1e21_V_per_m2": 3.33, "asymmetry": 0.79, "Vzz_axis": "along its bonds to F and O", "isotope": "55Mn", "quadrupole_coupling_size_MHz": 26.6, "highest_NQR_line_MHz": 7.28}, "O1": {"Vzz_1e21_V_per_m2": -11.9, "asymmetry": 0.55, "isotope": "17O", "quadrupole_coupling_size_MHz": 7.39, "highest_NQR_line_MHz": 2.11}, "O2": {"Vzz_1e21_V_per_m2": -9.67, "asymmetry": 0.34, "isotope": "17O", "quadrupole_coupling_size_MHz": 5.99, "highest_NQR_line_MHz": 1.76}, "O3": {"Vzz_1e21_V_per_m2": -9.84, "asymmetry": 0.35, "isotope": "17O", "quadrupole_coupling_size_MHz": 6.09, "highest_NQR_line_MHz": 1.78}, "O4": {"Vzz_1e21_V_per_m2": -10.4, "asymmetry": 0.06, "isotope": "17O", "quadrupole_coupling_size_MHz": 6.43, "highest_NQR_line_MHz": 1.93}, "F1": {"Vzz_1e21_V_per_m2": -8.41, "asymmetry": 0.77}, "F2": {"Vzz_1e21_V_per_m2": 13.2, "asymmetry": 0.42}}}, "structure": {"cell": {"a": 5.407, "b": 5.437, "c": 6.884, "alpha": 74.39, "beta": 73.78, "gamma": 75.99}, "sites": [["Mn", "1a", 0, 0, 0], ["Mn", "1b", 0, 0, 0.5], ["Mn", "2i", 0.3057, 0.3451, 0.1735], ["Mn", "2i", 0.3101, 0.3591, 0.6673], ["O", "2i", 0.0362, 0.6521, 0.6649], ["O", "2i", 0.0889, 0.125, 0.7008], ["O", "2i", 0.2118, 0.2569, 0.9603], ["O", "2i", 0.4275, 0.4352, 0.3748], ["F", "2i", 0.337, 0.7091, 0.9819], ["F", "2i", 0.4008, 0.9387, 0.3268]], "relaxed_in": "r²SCAN+U (U = 1.7 eV on Mn)", "starting_structure": "a calculated one from the Materials Project"}, "ground_state": {"method": "r²SCAN+U", "program": "dft", "energy_above_hull_meV_per_atom": 34, "magnetic_order": "antiferromagnetic"}, "notes_on_the_results": {"notes": ["By Löwdin's projections, Mn1's d orbitals hold 4.99 electrons, and dxy + dx²−y² − (dxz + dyz)/2 − dz² is +0.22, with z along the axis of Vzz; Mn2's d orbitals hold 4.99 electrons, and dxy + dx²−y² − (dxz + dyz)/2 − dz² is +0.14, with z along the axis of Vzz; Mn4's d orbitals hold 4.92 electrons, and dxy + dx²−y² − (dxz + dyz)/2 − dz² is +0.01, with z along the axis of Vzz. These counts move charge from anions to cations, so they compare only between sites with like neighbours, and to about 0.03 electron. A positive imbalance makes Vzz more positive, but uneven p orbitals, which aren't counted, often outweigh it.", "The remaining notes are on the crystal's structure and ground state.", "The electrons with a U may settle in several states, and this is the lowest that a search found in this cell."]}, "run_times": {"this_property": ["r²SCAN+U single point with electric field gradients (36 atoms, 144 k-points, spin-polarised): 66 s on 16 vCPUs (AMD EPYC).", "r²SCAN+U single point (36 atoms, 144 k-points, spin-polarised): 96 s on 16 vCPUs (AMD EPYC).", "Together these used 43 vCPU-minutes."]}}